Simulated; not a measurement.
{"formula": "Ba4PdGa", "space_group": "C2/c", "property": "orbital make-up of the electronic states", "method": {"name": "r²SCAN, with Löwdin's projections of the states", "program": "our DFT code", "known_error": "In our tests on 61 crystals, our DFT code and VASP agreed within 0.05 eV on a centre and 1 point on a share nine times in ten, but another choice of orbitals often changes a share by 10 to 60% of itself, and typically moves a centre by 0.1 eV, or by 0.3 for an early metal's d and 0.7 for a metal's p."}, "notes": ["Our DFT code projects the states on free atoms' orbitals, made orthogonal by Löwdin's method, and our own script averages over energy, so counts and shares are approximate.", "A shell's centre is the mean energy of the middle 80% of its filled states, over all its element's atoms, and its marks are the means around their 10% and 90% points. Its count includes its share of the bonds, so a formally empty shell has one too.", "Energies are from the Fermi level, and states are counted down to −12 eV, or −17 for Ba 5p, Ga 4s and Ga 4p. A shell may have gaps between its marks, so its centre is a mean and needn't be a level. Weight in a distant band can pull a mark far out, and the centre too.", "Densities of states are of both spins, and are converged to about 5%, except beside narrow peaks and in dips. Those at the Fermi level are averaged over about 0.1 eV, so beside a steep edge they take in its tail.", "The rest of the states lies in shells that aren't named, such as most elements' outer s, or in no orbital, as between the atoms. Most metals' empty p shells aren't projected on, so their neighbours' counts and shares take in part of that weight.", "The empty d shell of Ba is projected on for the shares, and not for the counts.", "The d shell of Ba is wide enough to take in part of the neighbours' states, so its weight at the Fermi level can be too high.", "These states are calculated without spin–orbit coupling, which would split Ba 5p."], "caution": "The crystal's structure or ground state is in some doubt; see the notes after the results.", "structure": {"cell": {"a": 10.426, "b": 15.15, "c": 7.613, "beta": 123.74}, "sites": [["Ba", "8f", 0.1225, 0.1781, 0.0909], ["Ba", "8f", 0.2055, 0.4428, 0.2724], ["Pd", "4e", 0, 0.0007, 0.25], ["Ga", "4e", 0, 0.6354, 0.25]], "relaxed_in": "r²SCAN", "starting_structure": "a calculated one from the Alexandria database"}, "values": {"filled_shells": {"Ba 5p": {"electrons_per_atom": 6.0, "centre_eV": -14.42, "lower_mark_eV": -14.8, "upper_mark_eV": -14.1}, "Pd 4d": {"electrons_per_atom": 9.7, "centre_eV": -2.82, "lower_mark_eV": -3.0, "upper_mark_eV": -2.6}, "Ga 4s": {"electrons_per_atom": 1.7, "centre_eV": -5.43, "lower_mark_eV": -5.6, "upper_mark_eV": -4.5}, "Ga 4p": {"electrons_per_atom": 3.4, "centre_eV": -0.72, "lower_mark_eV": -3.0, "upper_mark_eV": -0.2}}, "states_at_the_fermi_level_per_eV_per_atom": 0.55, "mean_states_per_eV_per_atom_in_ranges_from_the_fermi_level": {"−1.5 to 0 eV": 0.78, "−0.3 to 0 eV": 0.71, "0 to 0.3 eV": 0.86, "0 to 1.5 eV": 1.26}, "shares_at_the_fermi_level_percent": {"Ba 5d": 65, "Ga 4p": 17, "Pd 4d": 1, "the rest": 16}, "states_at_the_fermi_level_per_eV_per_atom_of_its_element": {"Ba 5d": 0.53, "Pd 4d": 0.042, "Ga 4s": 0.014, "Ga 4p": 0.57}}, "ground_state": {"method": "r²SCAN", "program": "our DFT code", "energy_above_hull_meV_per_atom": 54, "magnetic_order": "ferromagnetic", "kind_of_order_is_decided_in_this_method": false}, "notes_on_the_results": {"notes": ["Within 1.5 eV of the Fermi level the density of states, per eV and atom and averaged over about 0.1 eV, is highest (1.59) at +1.10 eV. Within 1.5 eV of the Fermi level it is lowest (0.41) at the lower end of that range.", "The remaining notes are on the crystal's structure and ground state.", "DFT often gives a metal weak moments that the real one lacks, so this one's may not be real."]}, "run_times": {"this_property": ["Our DFT code, r²SCAN single point with density of states, 2 runs (12 atoms, 6×6×6 k-mesh, 10×10×10 k-mesh for the density of states, spin-polarised): 4.4 to 4.9 min each on 16 vCPUs (AMD EPYC).", "Of these, the runs added for the analysis of the shells (methods run: r²SCAN) used 78 vCPU-minutes.", "Of these, the runs added for the analysis of the Fermi level (methods run: r²SCAN) used 71 vCPU-minutes.", "A calculation may also rest on runs that weren't added for it."]}}